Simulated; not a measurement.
{"formula": "YAu3", "space_group": "Pmmn", "property": "relaxed structure and ground state", "method": {"name": "LDA", "program": "dft", "in_general": "The crystal is relaxed with density functional theory in a plane-wave PAW code, using LDA, the local density approximation, with spin. DFT starts from a learned potential's guess (PET-MAD or PET-OMat) where that lies near the starting structure, and from the starting structure too where the guess goes far. A few collinear magnetic orders are tried wherever a moment survives, and the relaxation keeps the starting symmetry unless such an order lowers it. All this is at 0 K, for perfectly ordered crystals, without zero-point energy, spin–orbit coupling, a Hubbard U or long-range dispersion forces.", "caveats": ["Its PAW files were made for PBE, and in tests two programs' LDA formation energies typically differed by 0.01 eV per atom, and by 0.02 in oxides."]}, "values": {"volume_Å3_per_atom": 18.59, "density_g_per_cm3": 15.18, "formation_energy_eV_per_atom": -0.758, "band_gap_eV": 0.0, "magnetic_order": "none"}, "structure": {"origin_choice": 2, "cell": {"a": 4.927, "b": 5.982, "c": 5.046}, "sites": [["Y", "2a", 0.25, 0.25, 0.1559], ["Au", "2b", 0.25, 0.75, 0.1692], ["Au", "4e", 0.25, 0.5064, 0.6607]], "relaxed_in": "LDA", "starting_structure": "a calculated one from the Materials Project", "before_relaxation": {"space_group": "Pmmn", "origin_choice": 2, "cell": {"a": 5, "b": 6.228, "c": 5.103}, "sites": [["Y", "2a", 0.25, 0.25, 0.1555], ["Au", "2b", 0.25, 0.75, 0.1691], ["Au", "4e", 0.25, 0.5077, 0.6614]]}}, "notes_on_the_results": {"notes": ["Relaxed YAu₃: space group Pmmn, 8 atoms in the primitive cell, 18.59 Å³ per atom, 15.18 g/cm³", "Neighbours: Y has 12 Au at 2.93 to 3.01 Å [anticuboctahedron]. Au1 has 8 Au (2 at 2.88, 2 at 2.95 and 4 at 3.03 Å) and 4 Y (2 at 2.96 and 2 at 2.99 Å) [anticuboctahedron]. Au2 has 8 Au at 2.88 to 3.07 Å and 4 Y (1 at 2.93, 1 at 2.97 and 2 at 3.01 Å) [anticuboctahedron].", "Formation energy: −0.758 eV per atom, from hcp Y (space group P6_3/mmc) and fcc Au (space group Fm-3m).", "Magnetism: no moments. No lower state came from starting with parallel spins.", "Band gap (LDA): none, so it is a metal. The density of states at the Fermi level, averaged over about 0.1 eV, is 0.32 per eV per atom."]}, "run_times": {"this_calculation": ["LDA single point, 5 runs (8 atoms): from 5 s (72 k-points, spin-polarised) to 30 s (588 k-points) on 4 vCPUs (AMD EPYC), summing to 84 s.", "LDA relaxation (8 atoms, 240 k-points, 6 steps): 12 s on 4 vCPUs (AMD EPYC).", "LDA relaxation (8 atoms, 588 k-points, 5 steps): 12 s on 16 vCPUs (AMD EPYC).", "LDA single point with band energies (8 atoms, 300 k-points, bands at 270 k-points): 39 s on 4 vCPUs (AMD EPYC).", "Together these used 12 vCPU-minutes."]}}